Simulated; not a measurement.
{"formula": "BaNb2O6", "space_group": "P-31m", "property": "electronic permittivity and Born charges", "method": {"name": "HSE06 perturbation theory, with the ions held, on the structure from r²SCAN", "program": "dft", "known_error": "In our tests of HSE06 on 19 crystals without moments, the electronic permittivity was typically 2% from the measured one, and at worst 35% too low."}, "notes": ["The indices and the reflectance, at normal incidence, hold well below the gap and above the vibrations, and the polarisability is by Clausius and Mossotti's relation. A single permittivity is a mean over directions, and the single index and the reflectance follow from the mean electronic permittivity. The principal indices are listed lowest first, and the birefringence is their spread.", "Tensors have x along a and y in the plane of a and b, and a Born tensor is that of the atom at its site's listed position, with a row for each direction of the field.", "The remaining notes are on the crystal's structure and ground state.", "In a wide-gap oxide of Ti, V, Nb, Ta, Mo or W, the gap in r²SCAN is typically 0 to 15% below the measured edge of absorption, by our tests."], "caution": "Some of these results are doubtful; see the notes after them.", "structure": {"cell": {"a": 5.352, "c": 5.664}, "sites": [["Ba", "1a", 0, 0, 0], ["Nb", "2d", "1/3", "2/3", 0.5], ["O", "6k", 0.3973, 0, 0.3016]], "relaxed_in": "r²SCAN", "starting_structure": "a calculated one from the Open Quantum Materials Database"}, "values": {"electronic_permittivity": 3.81, "refractive_index": 1.95, "principal_refractive_indices": [1.756, 2.042, 2.042], "birefringence": 0.286, "reflectance_below_the_gap": 0.104, "electronic_polarisability_Å3_per_formula_unit": 16.2, "electronic_permittivity_tensor": [[4.17, 0, 0], [0, 4.17, 0], [0, 0, 3.08]], "born_charges_e": [{"site": "Ba", "mean": 2.93, "tensor": [[2.64, 0, 0], [0, 2.64, 0], [0, 0, 3.5]]}, {"site": "Nb", "mean": 5.93, "tensor": [[7.21, 0, 0], [0, 7.21, 0], [0, 0, 3.37]]}, {"site": "O", "mean": -2.47, "tensor": [[-1.55, 0, -0.72], [0, -4.14, 0], [-0.62, 0, -1.71]]}]}, "ground_state": {"method": "r²SCAN", "program": "dft", "energy_above_hull_meV_per_atom": 16, "magnetic_order": "none"}, "notes_on_the_results": {"notes": ["The structure's stability wasn't tested in HSE06. In r²SCAN a vibration at Γ is imaginary, at 94i cm⁻¹.", "The remaining notes are on the crystal's structure and ground state.", "The crystal lies 16 meV per atom above another structure of this formula, a measured one (COD 1534920) in space group P2_1/c."]}, "run_times": {"this_property": ["HSE06 single point (9 atoms, 3×3×3 k-mesh): 7 s on 16 vCPUs (AMD EPYC).", "HSE06 DFPT permittivity and Born charges with their ground state (9 atoms, 3×3×3 k-mesh, further k-points of its own for the field's response): 27 s on 16 vCPUs (AMD EPYC).", "Together these used 9.1 vCPU-minutes."]}}